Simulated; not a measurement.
{"formula": "SrCaCu(PO4)2", "space_group": "P-1", "property": "electric field gradients and quadrupole couplings", "method": {"name": "r²SCAN+U (U = 3 eV on Cu)", "program": "dft", "known_error": "In our tests on 74 crystals, none a known magnet or with a U, 83 quadrupole couplings lay typically 10% from the measured ones, but small ones can be far off, and in four salts with nearly degenerate d orbitals Fe's Mössbauer splittings were mostly 1.6 to 3 times too large."}, "notes": ["The gradients are for atoms at rest. Vzz is the tensor's principal value of largest size. A coupling is the size of eQVzz/h, for the isotope's tabulated quadrupole moment Q (Stone, IAEA, INDC(NDS)-0833, 2021). A site's number counts its element's sites in the structure's order.", "The gradients are those of the magnetic state, whose order, uneven filling of the orbitals or slight distortion can give a site a gradient or an asymmetry that the structure's symmetry forbids. Where it makes a site's atoms differ, the largest is given. An NQR line leaves out the hyperfine field of that order, which would split it.", "The remaining notes are on the crystal's structure and ground state.", "In our tests on ten oxides and oxychlorides of divalent Cu, the gap in r²SCAN with a U missed measured ones by 0.4 eV on average, and was from 1.0 too narrow to 0.4 too wide.", "r²SCAN+U can choose the wrong magnetic order, or give one to a crystal that really has none."], "caution": "Some of these results are doubtful; see the notes after them.", "structure": {"cell": {"a": 5.824, "b": 6.789, "c": 9.141, "alpha": 108.24, "beta": 103.16, "gamma": 98.28}, "sites": [["Sr", "2i", 0.2105, 0.1927, 0.4272], ["Ca", "2i", 0.519, 0.4204, 0.1678], ["Cu", "2i", 0.1482, 0.8435, 0.042], ["P", "2i", 0.1199, 0.5848, 0.2703], ["P", "2i", 0.3481, 0.0315, 0.7939], ["O", "2i", 0.0973, 0.4036, 0.1085], ["O", "2i", 0.0934, 0.457, 0.6636], ["O", "2i", 0.1515, 0.9314, 0.8567], ["O", "2i", 0.1353, 0.7968, 0.2408], ["O", "2i", 0.2358, 0.9957, 0.6185], ["O", "2i", 0.3613, 0.5799, 0.3819], ["O", "2i", 0.4364, 0.0835, 0.1865], ["O", "2i", 0.456, 0.2688, 0.8985]], "relaxed_in": "r²SCAN+U (U = 3 eV on Cu)", "starting_structure": "a calculated one from the Materials Project"}, "values": {"sites": {"Sr": {"Vzz_1e21_V_per_m2": 3.66, "asymmetry": 0.96, "isotope": "87Sr", "quadrupole_coupling_size_MHz": 27.0, "highest_NQR_line_MHz": 4.15}, "Ca": {"Vzz_1e21_V_per_m2": -1.94, "asymmetry": 0.39, "isotope": "43Ca", "quadrupole_coupling_size_MHz": 1.91, "highest_NQR_line_MHz": 0.403}, "Cu": {"Vzz_1e21_V_per_m2": -14.6, "asymmetry": 0.11, "Vzz_axis": "at 88° to its shortest bond (to O)", "isotope": "63Cu", "quadrupole_coupling_size_MHz": 77.9, "highest_NQR_line_MHz": 39.0}, "P1": {"Vzz_1e21_V_per_m2": 2.07, "asymmetry": 0.37}, "P2": {"Vzz_1e21_V_per_m2": -2.39, "asymmetry": 0.59}, "O1": {"Vzz_1e21_V_per_m2": 10.2, "asymmetry": 0.6, "isotope": "17O", "quadrupole_coupling_size_MHz": 6.28, "highest_NQR_line_MHz": 1.78}, "O2": {"Vzz_1e21_V_per_m2": 8.39, "asymmetry": 0.12, "isotope": "17O", "quadrupole_coupling_size_MHz": 5.2, "highest_NQR_line_MHz": 1.55}, "O3": {"Vzz_1e21_V_per_m2": 9.76, "asymmetry": 0.36, "isotope": "17O", "quadrupole_coupling_size_MHz": 6.04, "highest_NQR_line_MHz": 1.77}, "O4": {"Vzz_1e21_V_per_m2": 9.5, "asymmetry": 0.63, "isotope": "17O", "quadrupole_coupling_size_MHz": 5.88, "highest_NQR_line_MHz": 1.65}, "O5": {"Vzz_1e21_V_per_m2": 8.12, "asymmetry": 0.18, "isotope": "17O", "quadrupole_coupling_size_MHz": 5.03, "highest_NQR_line_MHz": 1.5}, "O6": {"Vzz_1e21_V_per_m2": 8.21, "asymmetry": 0.16, "isotope": "17O", "quadrupole_coupling_size_MHz": 5.08, "highest_NQR_line_MHz": 1.52}, "O7": {"Vzz_1e21_V_per_m2": 8.24, "asymmetry": 0.75, "isotope": "17O", "quadrupole_coupling_size_MHz": 5.1, "highest_NQR_line_MHz": 1.41}, "O8": {"Vzz_1e21_V_per_m2": 8.43, "asymmetry": 0.2, "isotope": "17O", "quadrupole_coupling_size_MHz": 5.22, "highest_NQR_line_MHz": 1.55}}}, "ground_state": {"method": "r²SCAN+U", "program": "dft", "energy_above_hull_meV_per_atom": 21, "magnetic_order": "antiferromagnetic"}, "notes_on_the_results": {"notes": ["By Löwdin's projections, Cu's d orbitals hold 9.24 electrons, and dxy + dx²−y² − (dxz + dyz)/2 − dz² is −0.68, with z along the axis of Vzz. These counts move charge from anions to cations, so they compare only between sites with like neighbours, and to about 0.03 electron. A positive imbalance makes Vzz more positive, but uneven p orbitals, which aren't counted, often outweigh it.", "Where the asymmetry is near 1, Vzz's sign and axis say little.", "The remaining notes are on the crystal's structure and ground state.", "The electrons with a U may settle in several states, and this is the lowest that a search found in this cell."]}, "run_times": {"this_property": ["r²SCAN+U single point with electric field gradients (26 atoms, 140 k-points, spin-polarised): 1.8 min on 16 vCPUs (AMD EPYC).", "r²SCAN+U single point (26 atoms, 140 k-points, spin-polarised): 2.6 min on 16 vCPUs (AMD EPYC).", "Together these used 71 vCPU-minutes."]}}